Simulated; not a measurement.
{"formula": "Lu2O3", "space_group": "C2/m", "property": "electric field gradients and quadrupole couplings", "method": {"name": "r²SCAN", "program": "dft", "known_error": "In our tests on 74 crystals, 83 quadrupole couplings of various elements lay typically 10% from the measured ones, and within 25% four times in five, though small ones can be far off."}, "notes": ["The gradients are for atoms at rest. Vzz is the tensor's principal value of largest size. A coupling is the size of eQVzz/h, for the isotope's tabulated quadrupole moment Q (Stone, IAEA, INDC(NDS)-0833, 2021). A site's number counts its element's sites in the structure's order.", "Spin–orbit coupling is left out, which can move the gradients at and beside Lu. In our tests it moved some heavy elements' by next to nothing, and Bi's in Bi₂Se₃ by over half.", "The remaining notes are on the crystal's structure and ground state.", "The gap in r²SCAN is typically 20 to 30% too narrow, by our tests."], "caution": "Some of these results are doubtful; see the notes after them.", "structure": {"cell": {"a": 13.755, "b": 3.387, "c": 8.413, "beta": 100.39}, "sites": [["Lu", "4i", 0.1352, 0, 0.4867], ["Lu", "4i", 0.1914, 0, 0.1374], ["Lu", "4i", 0.4678, 0, 0.1853], ["O", "2a", 0, 0, 0], ["O", "4i", 0.0305, 0, 0.657], ["O", "4i", 0.292, 0, 0.3779], ["O", "4i", 0.3257, 0, 0.0323], ["O", "4i", 0.3727, 0, 0.7194]], "relaxed_in": "r²SCAN", "starting_structure": "a calculated one from the Materials Project"}, "values": {"sites": {"Lu1": {"Vzz_1e21_V_per_m2": 2.74, "asymmetry": 0.05, "isotope": "175Lu", "quadrupole_coupling_size_MHz": 231, "highest_NQR_line_MHz": 49.6}, "Lu2": {"Vzz_1e21_V_per_m2": 16.2, "asymmetry": 0.86, "isotope": "175Lu", "quadrupole_coupling_size_MHz": 1369, "highest_NQR_line_MHz": 270}, "Lu3": {"Vzz_1e21_V_per_m2": 26.3, "asymmetry": 0.76, "isotope": "175Lu", "quadrupole_coupling_size_MHz": 2215, "highest_NQR_line_MHz": 445}, "O1": {"Vzz_1e21_V_per_m2": -1.53, "asymmetry": 0.18, "Vzz_axis": "at 47° to its shortest bond (to Lu)", "isotope": "17O", "quadrupole_coupling_size_MHz": 0.946, "highest_NQR_line_MHz": 0.282}, "O2": {"Vzz_1e21_V_per_m2": -0.92, "asymmetry": 0.7, "Vzz_axis": "at 52° to its shortest bond (to Lu)", "isotope": "17O", "quadrupole_coupling_size_MHz": 0.567, "highest_NQR_line_MHz": 0.157}, "O3": {"Vzz_1e21_V_per_m2": -1.34, "asymmetry": 0.5, "Vzz_axis": "along b", "isotope": "17O", "quadrupole_coupling_size_MHz": 0.829, "highest_NQR_line_MHz": 0.238}, "O4": {"Vzz_1e21_V_per_m2": -1.25, "asymmetry": 0.04, "Vzz_axis": "at 23° to its shortest bond (to Lu)", "isotope": "17O", "quadrupole_coupling_size_MHz": 0.774, "highest_NQR_line_MHz": 0.232}, "O5": {"Vzz_1e21_V_per_m2": -3.4, "asymmetry": 0.44, "Vzz_axis": "towards a neighbouring Lu", "isotope": "17O", "quadrupole_coupling_size_MHz": 2.11, "highest_NQR_line_MHz": 0.61}}}, "ground_state": {"method": "r²SCAN", "program": "dft", "energy_above_hull_meV_per_atom": 43, "magnetic_order": "none"}, "notes_on_the_results": {"notes": ["By Löwdin's projections, O1's p orbital along the axis of Vzz holds 1.69 electrons, and the two across it 1.67 each on average; O3's p orbital along the axis of Vzz holds 1.68 electrons, and the two across it 1.66 each on average; O5's p orbital along the axis of Vzz holds 1.71 electrons, and the two across it 1.65 each on average. These counts move charge from anions to cations, so they compare only between sites with like neighbours, and to about 0.03 electron. In our tests an imbalance of under 0.2 electron followed the gradient poorly.", "Where the asymmetry is near 1, Vzz's sign and axis say little.", "The remaining notes are on the crystal's structure and ground state.", "The crystal lies 43 meV per atom above another structure of this formula, a measured one (COD 1537844) in space group Ia-3."]}, "run_times": {"this_property": ["r²SCAN single point with electric field gradients (15 atoms, 240 k-points): 16 s on 16 vCPUs (AMD EPYC).", "r²SCAN single point (15 atoms, 240 k-points): 21 s on 16 vCPUs (AMD EPYC).", "Together these used 9.9 vCPU-minutes."]}}